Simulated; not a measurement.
{"formula": "Y3Co3Ni", "space_group": "Cmcm", "property": "electric field gradients and quadrupole couplings", "method": {"name": "r²SCAN", "program": "our DFT code", "known_error": "In our tests on 74 crystals, none a known magnet or with a U, 83 quadrupole couplings lay typically 10% from the measured ones, but small ones can be far off, and in four salts with nearly degenerate d orbitals Fe's Mössbauer splittings were mostly 1.6 to 3 times too large."}, "notes": ["The gradients are for atoms at rest. Vzz is the tensor's principal value of largest size. A coupling is the size of eQVzz/h, for the isotope's tabulated quadrupole moment Q (Stone, IAEA, INDC(NDS)-0833, 2021). A site's number counts its element's sites in the structure's order.", "The gradient at Ni is less sure than the known error says. In our repeats of gradients over 0.3 × 10²¹ V/m² that passed our other checks, our DFT code's and VASP's sizes differed by over a quarter at 17 of 48 sites of Ni and 12 of 44 of Ir, against 4% of all others.", "The gradients are those of the magnetic state, whose order, uneven filling of the orbitals or slight distortion can give a site a gradient or an asymmetry that the structure's symmetry forbids. Where it makes a site's atoms differ, the largest is given. An NQR line leaves out the hyperfine field of that order, which would split it.", "The remaining notes are on the crystal's structure and ground state.", "r²SCAN puts the magnetic metals Cr, Fe and Co too low in energy beside many of their compounds, so one that has been made can seem unstable, most of all where that element is among its competing phases.", "r²SCAN can give a metal moments that are too large, or that the real one lacks, and can choose the wrong order."], "caution": "Some of these results are doubtful; see the notes after them.", "values": {"sites": {"Y1": {"Vzz_1e21_V_per_m2": -2.16, "asymmetry": 0.22}, "Y2": {"Vzz_1e21_V_per_m2": 6.64, "asymmetry": 0.54}, "Co1": {"Vzz_1e21_V_per_m2": -1.2, "asymmetry": 0.22, "Vzz_axis": "along b", "isotope": "59Co", "quadrupole_coupling_size_MHz": 12.2, "highest_NQR_line_MHz": 2.59}, "Co2": {"Vzz_1e21_V_per_m2": -4.08, "asymmetry": 0.57, "Vzz_axis": "along a", "isotope": "59Co", "quadrupole_coupling_size_MHz": 41.4, "highest_NQR_line_MHz": 8.58}, "Ni": {"Vzz_1e21_V_per_m2": -6.96, "asymmetry": 0.54, "isotope": "61Ni", "quadrupole_coupling_size_MHz": 27.3, "highest_NQR_line_MHz": 14.3}}}, "structure": {"cell": {"a": 4.267, "b": 9.96, "c": 12.185}, "sites": [["Y", "4c", 0, 0.02, 0.25], ["Y", "8f", 0, 0.2698, 0.604], ["Co", "4c", 0, 0.3265, 0.25], ["Co", "8f", 0, 0.4379, 0.0849], ["Ni", "4a", 0, 0, 0]], "relaxed_in": "r²SCAN", "starting_structure": "a calculated one from the Alexandria database"}, "ground_state": {"method": "r²SCAN", "program": "our DFT code", "energy_above_hull_meV_per_atom": 66, "magnetic_order": "antiferromagnetic"}, "notes_on_the_results": {"notes": ["At Co1, a coarser mesh of k-points changes the gradient by 8%.", "By Löwdin's projections, Co1's d orbitals hold 7.86 electrons, and dxy + dx²−y² − (dxz + dyz)/2 − dz² is −0.06, with z along the axis of Vzz; Co2's d orbitals hold 7.83 electrons, and dxy + dx²−y² − (dxz + dyz)/2 − dz² is −0.10, with z along the axis of Vzz. These counts move charge from anions to cations, so they compare only between sites with like neighbours, and to about 0.03 electron. A positive imbalance makes Vzz more positive, but uneven p orbitals, which aren't counted, often outweigh it.", "At Y1, Y2 and Ni, a coarser mesh of k-points may change the gradient by up to a quarter, or by 0.04 × 10²¹ V/m² where it is small."]}, "run_times": {"this_property": ["Our DFT code, r²SCAN single point with electric field gradients, 2 runs (28 atoms, spin-polarised): 2.4 min (120 k-points) and 3.2 min (192 k-points) on 16 vCPUs (AMD EPYC).", "Our DFT code, r²SCAN single point (28 atoms, 216 k-points, spin-polarised): 4.2 min on 16 vCPUs (AMD EPYC).", "Together these used 2.6 vCPU-hours."]}}